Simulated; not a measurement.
{"formula": "BiInF6", "space_group": "R-3", "property": "refractive index and optical absorption", "method": {"name": "r²SCAN by independent particles, moved to HSE06's gap, without excitons, local fields, phonons or spin–orbit coupling", "program": "dft", "known_error": "In our tests on 54 crystals with direct gaps over 1.2 eV, it missed the refractive index measured below the gap by 3% on average, while Abbe numbers were about a quarter too high, and absorption near the edge was often only half the measured."}, "notes": ["If p, d or f levels of Bi form a band edge, spin–orbit coupling mixes them, which can shrink the spread between polarisations.", "The onsets share the error of HSE06's gap. In our tests on 56 compounds of Tl, Pb or Bi, HSE06 without spin–orbit coupling missed the measured gap by 0.5 eV on average, and was usually too wide.", "Coordinates of k are in the reciprocal axes of the conventional cell.", "The remaining notes are on the crystal's structure and ground state.", "Without spin–orbit coupling, the gap in r²SCAN of a compound of Pb, Bi or Po can be far wider than the real one, as it is in PbTe and Bi₂Te₃.", "With spin–orbit coupling a gap in r²SCAN is usually too narrow, so it needn't be nearer the real one than the gap without."], "caution": "Some of these results are doubtful; see the notes after them.", "values": {"refractive_index_at_long_wavelengths": 1.58, "electronic_permittivity": 2.49, "refractive_index_at_589_nm": 1.6, "refractive_index_at_589_nm_by_polarisation": {"across c": 1.59, "along c": 1.61}, "birefringence_at_long_wavelengths": 0.012, "birefringence_at_589_nm": 0.013, "abbe_number": 42, "onset_of_direct_absorption_at_1_per_μm_eV": 6.14, "onset_above_band_gap_eV": 0.4, "onset_of_direct_absorption_at_10_per_μm_eV": 6.3, "direct_absorption_at_589_nm_per_μm": 0, "efficiency_of_an_ideal_solar_cell_0.5_μm_thick_by_direct_absorption_percent": 0.0}, "structure": {"cell": {"a": 5.523, "c": 15.387}, "sites": [["Bi", "3a", 0, 0, 0], ["In", "3b", 0, 0, 0.5], ["F", "18f", 0.0174, 0.3759, 0.2464]], "relaxed_in": "r²SCAN", "starting_structure": "a calculated one from the Alexandria database"}, "ground_state": {"method": "r²SCAN", "program": "dft", "energy_above_hull_meV_per_atom": 52, "magnetic_order": "none"}, "notes_on_the_results": {"notes": ["Every transition is moved up by 0.96 eV, which makes the least direct gap 6.14 eV, as in HSE06. The band gap in HSE06 is 5.74 eV, and without phonons nothing is absorbed between the two.", "The transition across r²SCAN's least direct gap, at the zone-boundary point k = (0, 0, 1.5), is allowed: its Kane energy 2|p|²/m is 2.82 eV, as a mean over polarisations (0.00 across c and 8.4 along c).", "Some polarisation reaches 1 per μm at 6.14 eV, and at 6.28 eV all of them do, a spread of 0.14 eV. By axis, it is first reached at 6.28 eV across c and 6.14 eV along c.", "Up to 13 eV, the mean ε₂, smoothed, has peaks of 3.1 at 6.6 eV, 3.4 at 8.4 eV and 3.3 at 9.7 eV.", "Spin–orbit coupling, which is left out, narrows the least direct gap by 0.46 eV, and may move the onsets by as much."]}, "run_times": {"this_property": ["HSE06 single point with band energies (8 atoms, 50 k-points, bands at 4 k-points): 13 s on 16 vCPUs (AMD EPYC).", "r²SCAN single point with independent-particle optics, 2 runs (8 atoms, 5×5×5 k-mesh): 7 s (1 k-point for the optics, 18 empty bands) and 5.6 min (28 empty bands) on 4 vCPUs (AMD EPYC).", "Together these used 26 vCPU-minutes."]}}